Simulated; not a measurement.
{"fragment": "H2", "formula": "H2", "covered_by": "H*, 12 in the cell, or 10.3 a nm²", "face": "Al₃Sc(111)", "about": "Part of a network of reactions for the thermal atomic layer deposition of Al3Sc on itself. The slab was cut from the crystal at rev-vdW-DF2's lattice (a = 4.094 Å), and is 7.3 Å thick, with its lowest 50% of atoms held and Al and Sc outermost. In rev-vdW-DF2 it had the lowest surface energy of 9 endings of 5 low-index faces that aren't polar, each in its smallest cell, at chemical potentials midway between those of the film's equilibria with its two neighbouring solids. In rev-vdW-DF2's tests of this slab with Cl, CO and an adatom, a finer k-mesh than the energies' moved an energy of adsorption by up to 0.03 eV (2.3%), a wider cell (where the site was the same) by 0.04 eV (2.8%), and more held layers by 0.11 eV (7.6%), where the percentages are of those energies' mean size.", "method": "Plane-wave PAW DFT in our DFT code. rev-vdW-DF2 made the structures and vibrations, from starts that learned potentials proposed, and r²SCAN+rVV10, optB88-vdW and RPBE are single points on those structures. optB88-vdW is close kin to rev-vdW-DF2, so their agreement shows little. RPBE has no dispersion, so it binds large fragments too weakly, to the slab and to each other. A star marks what is adsorbed. Energies are electronic, with no zero-point energy unless they say so. PET-MAD ran with D3 dispersion. The slab is Al48Sc16, with its lowest 32 atoms held, in a cell of 1.16 nm² by 25 Å, with a dipole correction. Its k-mesh is 2×2 shifted for structures and 3×3 shifted for energies, which are extrapolated from a Gaussian smearing of 0.2 eV. Each energy had a search for lower electronic states. rev-vdW-DF2's also tested for a magnet, and the other methods have spin only where it found one. In a bond or a structure the slab's atoms are marked (s) and the layer's (l), and z is from the slab's highest atom under the layer alone. Atoms count as bonded within 1.22 times the sum of their covalent radii plus 0.1 Å, and hollows of different stacking aren't told apart. Wavenumbers are with the slab held still, so by the reduced mass the stretch of a bond to one of its atoms is too low, by up to about half where that atom is much the lighter. The layer is held still too, so the stretch of a heavy atom's bond to one of its light atoms can be several times too low. The layer's copies are spectators, and whatever the equation names is added to them. Every structure has that same count, which stay whole on the slab but are arranged anew, and its energy is taken against the layer alone, as its own search arranged it, which needn't be the lowest way. What is added can squeeze the spectators into the rest of a small cell, which can cost more than on a wide face at this coverage. Only a metal atom that is added, bare or in a complex, may bond to spectators, and not if one of its ligands is their like. Any other bond to one counts as another species, and so as another step. Whether such a layer would form, or last at a process's temperature, isn't tested here.", "the_layer_alone_in_rev-vdW-DF2": {"copies_by_their_bonds": {"H to 2 Al and 1 Sc": 12}}, "known_errors": ["Against 9 binding energies of H, O and small molecules on Ru, Rh and Ir, derived from measurements, the mean absolute error was 0.33 eV (29% of the mean size) in rev-vdW-DF2, 0.49 (43%) in r²SCAN+rVV10, 0.33 (29%) in optB88-vdW and 0.29 (25%) in RPBE. In rev-vdW-DF2, all of them were too strong. RPBE's error is mostly that of NH₃ and two alkanes, which it binds too weakly or not at all. In rev-vdW-DF2, 7 differences between them of over 0.2 eV (0.61 on average) were 25% off, and 100% had the right sign. So rev-vdW-DF2 missed our pass mark (0.2 eV and 25%, with differences under 50% off and 85% right in sign). Trends between faces are barely tested. No measured case had a halogen, a precursor or a large ligand, or was on Mo or a compound.", "That check is of clean faces. Among spectators only two values were checked, water's binding among O on Ru and CO's barrier to burning among O on Rh (with 0.44 of a layer, against the measured 0.5), and the mean absolute error was 0.18 eV (20% of the mean size) in rev-vdW-DF2, 0.33 (37%) in r²SCAN+rVV10, 0.18 (21%) in optB88-vdW and 0.27 (30%) in RPBE. These are too few for a pass.", "A lower arrangement may exist. A fragment that is no step's reactant has seldom had such a start.", "Of 161 random states and tops on covered faces, a search twice as long from another seed found one lower by over 0.1 eV for 29 (18%), by 1.12 eV at most, and only a higher one for 25. It found one for 1 of the 2 that had none.", "In 14 random cases with no spin in the narrower cells, VASP's r²SCAN+rVV10 gave the saddles' heights over their two ends within 0.008 eV of this program's on average (1.0% of their mean size), and 0.04 eV at worst."], "search": "The learned potential PET-MAD relaxed 56 starts, and then 32 changes to the lowest. The starts brought the free molecule down onto the layer or into a hole in it, or took its poses from the clean face, so a lower form may lie behind a barrier. Another learned potential relaxed the lowest again. DFT relaxed 5 of the proposed structures.", "reaction": "H2(g) → H2*", "its_energy_eV": {"covered": {"rev-vdW-DF2": -0.13, "r²SCAN+rVV10": -0.13, "optB88-vdW": -0.16, "RPBE": 0.07, "range": "0.23 eV, 188% of their mean size (0.03 eV without RPBE)", "signs": "differ, but only by RPBE's"}, "clean": {"rev-vdW-DF2": -0.28, "r²SCAN+rVV10": -0.3, "optB88-vdW": -0.27, "RPBE": -0.09}}, "rise_from_the_clean_face_eV": {"rev-vdW-DF2": 0.15, "r²SCAN+rVV10": 0.17, "optB88-vdW": 0.11, "RPBE": 0.15, "range": "0.06 eV, 41% of their mean size (0.06 eV without RPBE)", "signs": "agree"}, "in_rev-vdW-DF2": {"bonded": "H to 1 Sc (×2)", "bonded_on_the_clean_face": "H to 1 Sc (×2)", "bonds_to_the_slab_Å": {"H1–Sc(s)": [2.21], "H2–Sc(s)": [2.22]}, "own_bonds_Å": {"H1–H2": 0.78}, "bader_charge_e": -0.06, "bader_charges_e": {"H1": -0.03, "H2": -0.03}, "work_function_eV": {"the_layer_alone": 4.08, "with_it": 4.02}, "wavenumbers_cm-1": "249 321 338 506 977 3776", "to_the_nearest_spectators_Å": ["H2–H(l) 2.23", "H2–H(l) 2.28", "H2–H(l) 2.40"], "structure_Å": "H1 0.00 0.00 2.25; H2 -0.47 -0.59 2.45; Sc(s) -0.47 -0.79 0.24; H(l) -1.57 -2.12 1.26; H(l) 0.68 -2.13 1.22; H(l) -2.12 0.27 0.92"}, "run_times": ["a search for a fragment's layers with the learned potential PET-MAD (91 atoms): 872 s on 16 vCPUs (AMD EPYC).", "anneals by molecular dynamics, and relaxations with a learned potential, and not DFT (76 atoms): 127 s on one shared H100.", "relaxations with a learned potential, and not DFT, 2 runs (76 to 78 atoms): 1 s each on one shared H100.", "rev-vdW-DF2 relaxation of a slab in our DFT code, 10 runs (76 to 78 atoms): 28 to 383 s each on 16 vCPUs (AMD EPYC, Intel Xeon).", "rev-vdW-DF2 single point on a slab in our DFT code, with a search for lower electronic states, 5 runs (76 to 78 atoms): 29 to 354 s each on 16 vCPUs (AMD EPYC, Intel Xeon).", "a search for a fragment's poses with the learned potential PET-MAD (66 atoms): 168 s on 16 vCPUs (AMD EPYC).", "a search for a fragment's poses among spectators with the learned potential PET-MAD (78 atoms): 172 s on 16 vCPUs (AMD EPYC).", "r²SCAN+rVV10 single point on a slab in our DFT code, with a search for lower electronic states, 2 runs (76 to 78 atoms): 168 to 267 s each on 16 vCPUs (Intel Xeon).", "optB88-vdW single point on a slab in our DFT code, with a search for lower electronic states, 2 runs (76 to 78 atoms): 36 to 65 s each on 16 vCPUs (AMD EPYC, Intel Xeon).", "RPBE single point on a slab in our DFT code, with a search for lower electronic states, 2 runs (76 to 78 atoms): 31 to 68 s each on 16 vCPUs (AMD EPYC, Intel Xeon).", "rev-vdW-DF2 force constants of an adsorbate by finite differences in our DFT code (78 atoms): 110 s on 16 vCPUs (AMD EPYC)."]}